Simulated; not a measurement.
{"formula": "Sc4IrPt5", "space_group": "C2/m", "property": "optical response and colour of a metal", "method": {"name": "r²SCAN", "program": "dft", "known_error": "In our tests on 21 metals, its reflectance near 633 nm missed the measured one by 4 percentage points in the median, but by 19 to 28 in copper, TiN and AuAl₂, and in an earlier test by 38 in VN."}, "notes": ["The spectrum is that of independent particles, without local fields or spin–orbit coupling. The free electrons' damping isn't calculated, but taken as 0.1 eV. The transitions between bands are smeared by 0.1 eV, and their lifetimes, which would smooth peaks and dips, are left out.", "A reflectance is a flat surface's at normal incidence, and the colour is that of its mirror reflection in daylight. They and ε are means over polarisations. The film is free-standing and has that mean ε, and the sunlight is AM1.5G. The sphere is far smaller than the wavelength, and a value for a range is a mean over photon energy.", "The lowest plasmon is taken as the first energy at which ε₁ rises through zero with an ε₂ under 2, or under 5 if that zero is sharp. The strongest peak of energy loss can lie far higher. Over 8 eV ε₁ often grazes zero, so the plasmon can be many eV wide, and another zero could have counted. Its energy hasn't been tested against measurement."], "structure": {"cell": {"a": 13.197, "b": 4.708, "c": 5.574, "beta": 102.75}, "sites": [["Sc", "4i", 0.1888, 0, 0.3141], ["Sc", "4i", 0.4094, 0, 0.1644], ["Ir", "2a", 0, 0, 0], ["Pt", "2c", 0, 0, 0.5], ["Pt", "4i", 0.2028, 0, 0.8346], ["Pt", "4i", 0.3876, 0, 0.6465]], "relaxed_in": "r²SCAN", "starting_structure": "a calculated one from the Alexandria database"}, "values": {"unscreened_plasma_energy_of_free_electrons_eV": 4.07, "least_unscreened_plasma_energy_over_polarisations_eV": 3.4, "polarisation_of_plasmon_and_onset": "in the direction in which the crystal conducts best", "lowest_plasmon_eV": 12.63, "interband_onset_eV": null, "reflectance_percent": {"450 nm": 45, "550 nm": 53, "633 nm": 58, "650 nm": 58}, "permittivity_at_633_nm": {"ε1": -4.1, "ε2": 19}, "interband_ε2": {"0.5 eV": 77, "0.75 eV": 56, "1 eV": 39, "1.25 eV": 32, "1.5 eV": 28, "2 eV": 19, "3 eV": 13, "5 eV": 13}, "plasmonic_quality_−ε1/ε2_at_633_nm": 0.21, "colour_CIELAB": {"L*": 78, "a*": 0, "b*": 8, "C*": 8}, "sunlight_absorbed_by_an_opaque_piece_percent": 40, "daylight_through_a_10_nm_film_percent": 27, "width_of_hyperbolic_range_eV": 0.0, "absorption_of_a_small_sphere_in_water_um2_per_um3": {"400 to 700 nm": 17, "700 to 1350 nm": 4.7}, "mean_interband_ε2_from_800_to_2500_nm": 44}, "ground_state": {"method": "r²SCAN", "program": "dft", "energy_above_hull_meV_per_atom": 80, "magnetic_order": "none"}, "notes_on_the_results": {"notes": ["The free electrons' plasma energy is 4.07 eV (4.5 along b, 4.2 perpendicular to the ab plane and 3.4 along a). The plasmon is given for light polarised in the direction in which the crystal conducts best. That polarisation's ε₁ first rises through zero at 2.61 eV, but with an ε₂ of 12 that is too damped to count as a plasmon. The lowest zero that is sharp, or has little loss, is the plasmon at 12.63 eV.", "Up to 8 eV, the mean ε₂ of the transitions between bands has a local peak of 14 at 4.2 eV. For light polarised in the direction in which the crystal conducts best, the ε₂ of the transitions between bands is already over 1 at 0.3 eV, the lowest energy that is looked at, so no onset is given. A clear window, in which it stays under 1 just above the plasmon, is looked for only where the plasmon lies under 5 eV.", "At 633 nm, by axis, ε is −6.9 + 23i at 33° from c, −5.9 + 16i along b and 0.63 + 19i at 20° from a. Depending on the polarisation, the reflectance runs from 52 to 62%, a contrast of 10 points.", "The absorption of a small sphere of it in water has no strong, clear peak between 0.5 and 5 eV, but rises to 42 μm² per μm³ by 5 eV. The sphere's plasmon needs ε₁ near −3.5 and a small ε₂.", "From 1.90 eV to 2.82 eV, ε₁ is negative for one polarisation and positive for another, and that is the widest of several such stretches. But to count as hyperbolic it has to be larger in size than ε₂ in both, and no such range is 0.05 eV wide. Within that stretch it comes nearest at 2.64 eV, where ε is −1.5 + 12i at 40° from c and 1.7 + 15i at 27° from a."]}, "run_times": {"this_property": ["r²SCAN single point with independent-particle optics (10 atoms, 360 k-points, 178 bands, k·p interpolation between the k-points): 62 s on 16 vCPUs (AMD EPYC)."]}}